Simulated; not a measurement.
{"formula": "NaTl2YCl6", "space_group": "R-3", "property": "effective masses", "method": {"name": "r²SCAN+rVV10 without spin–orbit coupling or phonons, as the bare bands' conductivity masses, averaged over each edge's carriers at 300 K", "program": "The DFT code and BoltzTraP2 26.3.1"}, "notes": ["A carrier's mass is the harmonic mean over directions.", "The distance to the next band is the least at one k-point, among the states within 0.1 eV of the edge.", "Spin–orbit coupling on its heavy atoms can change the masses markedly.", "Coordinates of k are in the reciprocal axes of the conventional cell.", "The remaining notes are on the crystal's structure and ground state.", "The gap of a halide in r²SCAN+rVV10 is typically 25 to 35% too narrow, by our tests.", "With spin–orbit coupling a gap in r²SCAN+rVV10 is usually too narrow, so it needn't be nearer the real one than the gap without."], "caution": "Some of these results are doubtful; see the notes after them.", "values": {"electron_mass_mₑ": 0.75, "electron_masses_by_direction_mₑ": {"in the ab plane": 1.1, "along c": 0.47}, "electron_density_of_states_mass_mₑ": 0.78, "effective_density_of_conduction_states_at_300_K_per_cm3": 1.7e+19, "conduction_bottom_at": "zone-boundary point k = (0, 0, 1.5)", "distance_to_the_next_conduction_band_eV": 0.47, "hole_mass_mₑ": 3.3, "hole_masses_by_direction_mₑ": {"in the ab plane": 3.6, "along c": 3.0}, "hole_density_of_states_mass_mₑ": 5.1, "effective_density_of_valence_states_at_300_K_per_cm3": 2.9e+20, "valence_top_at": "zone-boundary point k = (0, 0, 1.5)", "distance_to_the_next_valence_band_eV": 0.01}, "structure": {"cell": {"a": 7.478, "c": 17.432}, "sites": [["Na", "3a", 0, 0, 0], ["Tl", "6c", 0, 0, 0.2517], ["Y", "3b", 0, 0, 0.5], ["Cl", "18f", 0.0116, 0.4297, 0.2517]], "relaxed_in": "r²SCAN+rVV10", "starting_structure": "a calculated one, made by putting other elements into a structure from the Materials Project or the Crystallography Open Database and relaxing it with the learned potential PET-OMat"}, "ground_state": {"method": "r²SCAN+rVV10", "program": "dft", "energy_above_hull_meV_per_atom": 22, "magnetic_order": "none"}, "notes_on_the_results": {"notes": ["The remaining notes are on the crystal's structure and ground state.", "Another structure of this formula, one from Alexandria in space group P2_1/c, lies 11 meV per atom below the crystal."], "on_the_method": {"known_error": "We have no test on bands as narrow as its holes', whose masses depend strongly on the functional, and whose real carriers often hop as small polarons."}}, "run_times": {"this_property": ["r²SCAN+rVV10 single point with band energies (10 atoms, 50 k-points, bands at 40 k-points): 12 s on 4 vCPUs (Intel Xeon).", "r²SCAN+rVV10 single point with band energies, 4 runs (10 atoms, 50 k-points): from 12 s (bands at 268 k-points) to 16 s (bands at 320 k-points) on 16 vCPUs (Intel Xeon), summing to 58 s.", "BoltzTraP2, band interpolation and Boltzmann transport (10 atoms, 5 bands, 559 irreducible k-points): 8 s on 4 vCPUs (AMD EPYC).", "Together these used 17 vCPU-minutes."]}}